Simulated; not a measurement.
{"formula": "Sc2AlSi2", "space_group": "P4/mbm", "property": "core-level shift in X-ray photoemission", "of": {"line": "Al 2p", "reference": "aluminium, in space group 225"}, "method": {"name": "r²SCAN without spin–orbit coupling, with a core electron lifted to the Fermi level on one atom in a supercell of 40 atoms, and the valence electrons relaxed (ΔSCF). Our own script subtracts the reference crystal's result", "program": "VASP 6.6.1", "known_error": "In our tests on 43 lines of metals it missed the measured shifts by 0.3 eV on average, and Pd's and Pt's in intermetallics were about 0.6 too high."}, "notes": ["A positive shift is a higher binding energy than the reference's. The initial-state part is from the level's depth in the ground state, and the screening part is positive where the hole is screened less well than in the reference. Satellites, vibrations and surfaces are left out.", "The level's depth is from the crystal's own cell, and the screening part from two runs of the supercell with the same settings, with the hole and without. There the hole's atom is a species of its own, and the others may have softer PAW files.", "The reference was calculated at its measured structure."], "values": {"binding_energy_from_the_fermi_level_eV": 72.94, "binding_energy_shift_eV": 0.24, "initial_state_part_eV": 0.07, "screening_part_eV": 0.17, "counted_from": "the Fermi level", "reference_counted_from": "the Fermi level"}, "structure": {"cell": {"a": 6.585, "c": 3.998}, "sites": [["Sc", "4g", 0.1759, 0.6759, 0], ["Al", "2b", 0, 0, 0.5], ["Si", "4h", 0.374, 0.874, 0.5]], "relaxed_in": "r²SCAN", "starting_structure": "a calculated one from the Materials Project"}, "ground_state": {"method": "r²SCAN", "program": "our DFT code", "energy_above_hull_meV_per_atom": 0, "magnetic_order": "none"}, "run_times": {"this_property": ["VASP, r²SCAN ground state with its core levels, 2 runs: 12 s (1 atom, 23×23×23 k-mesh) and 57 s (10 atoms, 504 k-points) on 16 vCPUs.", "VASP, r²SCAN ΔSCF core-level binding energy from a ground state and a core-hole run, 2 runs: 77 s (27 atoms, 4×4×4 k-mesh) and 4.5 min (40 atoms, 32 k-points) on 16 vCPUs (AMD EPYC).", "Together these used 1.9 vCPU-hours.", "Its runs, timed or not, include those on its reference."]}}